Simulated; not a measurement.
{"formula": "Mn2SnV3(PO4)6", "space_group": "P1", "property": "orbital make-up of the electronic states", "method": {"name": "r²SCAN+U (U = 1.7 eV on Mn and 1 eV on V), with Löwdin's projections of the states", "program": "our DFT code", "known_error": "In our tests on eleven compounds of Cr to Ni, VASP's U, which acts on other orbitals than our DFT code's, gave the d states 1 to 9 points more of the valence edge, in one made the lowest empty state another band's, and moved the d states' centre up by up to 0.4 eV and the anion's p down by up to 0.6 in the five where those were compared, while another choice of orbitals often changes a share by 10 to 60% of itself."}, "notes": ["Our DFT code projects the states on free atoms' orbitals, made orthogonal by Löwdin's method, and our own script averages over energy, so counts and shares are approximate.", "A shell's centre is the mean energy of the middle 80% of its filled states, over all its element's atoms, and its marks are the means around their 10% and 90% points. Its count includes its share of the bonds, so a formally empty shell has one too.", "Energies are from the valence-band top, and states are counted down to −12 eV, or −17 for Sn 5s. A shell may have gaps between its marks, so its centre is a mean and needn't be a level. Weight in a distant band can pull a mark far out, and the centre too.", "The U lowers the filled states of the shell that it acts on and raises the empty ones, so these figures depend on its size.", "The shares of the highest filled and the lowest empty state are means over any states that are degenerate with them. Those within 0.3 eV can differ, since a flatter band nearby can outweigh that state.", "The rest of the states lies in shells that aren't named, such as most elements' outer s, or in no orbital, as between the atoms. Most metals' empty p shells aren't projected on, so their neighbours' counts and shares take in part of that weight.", "These states are calculated without spin–orbit coupling, which would split Sn 5p.", "The remaining notes are on the crystal's structure and ground state.", "In our tests on oxides, the gap in r²SCAN with a U missed measured ones by 0.5 eV on average, and was about as often too wide as too narrow.", "r²SCAN+U can choose the wrong magnetic order, or give one to a crystal that really has none.", "With a U, an order of the d orbitals can distort a crystal far more than it really does."], "caution": "Some of these results are doubtful; see the notes after them.", "values": {"filled_shells": {"Mn 3d": {"electrons_per_atom": 5.1, "centre_eV": -3.34, "lower_mark_eV": -5.7, "upper_mark_eV": -1.6}, "Sn 5s": {"electrons_per_atom": 0.6, "centre_eV": -10.26, "lower_mark_eV": -11.5, "upper_mark_eV": -5.7}, "Sn 5p": {"electrons_per_atom": 0.9, "centre_eV": -7.71, "lower_mark_eV": -10.3, "upper_mark_eV": -4.5}, "V 3d": {"electrons_per_atom": 3.0, "centre_eV": -3.11, "lower_mark_eV": -7.9, "upper_mark_eV": -0.1}, "P 3p": {"electrons_per_atom": 1.0, "centre_eV": -6.95, "lower_mark_eV": -8.4, "upper_mark_eV": -4.1}, "O 2p": {"electrons_per_atom": 5.1, "centre_eV": -4.74, "lower_mark_eV": -8.4, "upper_mark_eV": -2.3}}, "shares_within_0.3_eV_of_the_valence_band_top_percent": {"V 3d": 75, "O 2p": 20, "P 3p": 1, "the rest": 3}, "shares_within_0.3_eV_of_the_conduction_band_bottom_percent": {"V 3d": 75, "O 2p": 21, "P 3p": 1, "the rest": 3}, "shares_of_the_highest_filled_state_percent": {"V 3d": 73, "O 2p": 23, "P 3p": 1, "the rest": 2}, "shares_of_the_lowest_empty_state_percent": {"V 3d": 75, "O 2p": 20, "P 3p": 1, "the rest": 3}}, "structure": {"cell": {"a": 8.562, "b": 8.566, "c": 8.591, "alpha": 90.28, "beta": 119.69, "gamma": 119.87}, "sites": [["Mn", "1a", 0, 0, 0], ["Mn", "1a", 0.0097, 0.4952, 0.5062], ["Sn", "1a", 0.7137, 0.6439, 0.3579], ["V", "1a", 0.2825, 0.8564, 0.1426], ["V", "1a", 0.2877, 0.359, 0.6433], ["V", "1a", 0.7107, 0.1454, 0.8568], ["P", "1a", 0.1996, 0.4553, 0.245], ["P", "1a", 0.2122, 0.9616, 0.4615], ["P", "1a", 0.4999, 0.249, 0.041], ["P", "1a", 0.5008, 0.7549, 0.9567], ["P", "1a", 0.7892, 0.5408, 0.7509], ["P", "1a", 0.7915, 0.0451, 0.5464], ["O", "1a", 0.0149, 0.2598, 0.082], ["O", "1a", 0.0372, 0.7637, 0.4494], ["O", "1a", 0.1734, 0.4414, 0.4095], ["O", "1a", 0.1791, 0.9418, 0.2673], ["O", "1a", 0.1817, 0.1129, 0.4984], ["O", "1a", 0.1839, 0.6145, 0.1841], ["O", "1a", 0.324, 0.0879, 0.0596], ["O", "1a", 0.3276, 0.5887, 0.7662], ["O", "1a", 0.3802, 0.8111, 0.9968], ["O", "1a", 0.392, 0.3176, 0.8905], ["O", "1a", 0.4113, 0.4794, 0.2967], ["O", "1a", 0.4339, 0.0027, 0.6209], ["O", "1a", 0.5674, 0.4998, 0.6776], ["O", "1a", 0.5749, 0.9997, 0.3853], ["O", "1a", 0.6198, 0.1849, 0.0008], ["O", "1a", 0.6359, 0.704, 0.1169], ["O", "1a", 0.6736, 0.9178, 0.934], ["O", "1a", 0.6862, 0.4117, 0.2386], ["O", "1a", 0.8104, 0.3811, 0.8148], ["O", "1a", 0.8216, 0.0687, 0.7411], ["O", "1a", 0.8225, 0.8859, 0.5263], ["O", "1a", 0.8251, 0.5509, 0.5886], ["O", "1a", 0.9648, 0.7348, 0.9106], ["O", "1a", 0.9749, 0.2365, 0.5643]], "relaxed_in": "r²SCAN+U (U = 1.7 eV on Mn and 1 eV on V)", "starting_structure": "a calculated one from the Materials Project"}, "ground_state": {"method": "r²SCAN+U", "program": "our DFT code", "energy_above_hull_meV_per_atom": 9, "magnetic_order": "antiferromagnetic", "kind_of_order_is_decided_in_this_method": false}, "notes_on_the_results": {"notes": ["What a shell has below the lowest energy that is counted, as in the 2s bands of N, O and F, is left out, so its count can be short. That limit may run through a band here, so the marks and centres of Sn 5p may depend on it.", "The remaining notes are on the crystal's structure and ground state.", "The crystal's structure is within 0.1 Å of space group R3.", "The crystal's relaxation began in space group R3 with 36 atoms in the primitive cell, and didn't keep that symmetry.", "The magnetic order is undecided, since the lowest states are too close to rank with confidence.", "The electrons with a U may settle in several states, and this is the lowest that a search found in this cell."]}, "run_times": {"this_property": ["Our DFT code, r²SCAN+U single point with density of states (72 atoms, 48 k-points, 256-point k-mesh for the density of states, spin-polarised): 34 min on 16 vCPUs (AMD EPYC)."]}}